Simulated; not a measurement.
{"property": "hyperfine couplings of a paramagnetic defect, as ESR and ENDOR would see them", "host": "zircon, ZrSiO₄", "formula": "ZrSiO4", "defect": "F on a site of O next to Y on a site of Zr", "symbol": "F_O–Y_Zr", "charge": 1, "spin_S": "1/2", "method": "Every coupling is calculated by DFT, and not measured, in the plane-wave PAW program VASP 6.6.1 (a patched build), with the tensors as in Szász, Hornos, Marsman and Gali (Phys. Rev. B 88, 075202). Each is under its method's name: the screened hybrid HSE06; DD-PBE0, an unscreened hybrid with a share of 1/ε∞ = 0.257 of exact exchange (with ε∞ from r²SCAN in our DFT code); the meta-GGA r²SCAN; or the GGA PBEsol. With less exact exchange a trapped carrier tends to spread further. The cell has 180 sites, on r²SCAN's lattice from our DFT code, with the Γ point alone, a cutoff of 400 eV and the PAW files F, O, Si_GW, Y_sv and Zr_sv_GW. The starting structure and the spin came from an earlier search over sites, shapes and spins, in r²SCAN and HSE06 in our DFT code. HSE06 relaxed it at that spin, aiming at forces under 0.05 eV/Å. Each method was then made self-consistent at that one structure and spin, from HSE06's orbitals. The contact term includes VASP's perturbative term for the core's polarisation at F and O, which VASP finds with a GGA's potential in every method. It leaves out the frozen core's polarisation at Si, Y and Zr. The calculation is scalar-relativistic, with no spin–orbit coupling, and so has no g shift and no orbital term. It has no vibrations either. Nuclear spins, moments and abundances are from EasySpin's table, after Stone (IAEA INDC(NDS)-0658 and 0650).", "lab_check": "For nuclei other than transition-metal guests' own, the method passed its check against 73 measured couplings of 45 centres: HSE06's median error in a coupling's size was 7%, with 65 within 30%. DD-PBE0's was 7%, r²SCAN's 10% and PBEsol's 19%. HSE06's median error in 16 measured quadrupole couplings' sizes was 8%, and 58 of 71 centres had the point group of their source's model. Signs weren't checked, and many of the measured values were read from abstracts or from others' tables. Another 8 measured centres have no finished calculation.", "known_error": "In tests in HSE06 on a few centres, the largest coupling of the atom with the most spin changed by up to 7% in a cell twice as large (5 centres, in SiC, AlN, Si₃N₄ and HfO₂), by up to 3% with a higher cutoff and finer grids (9 centres), and by under 1% when relaxed further (10). In the first two of those tests, weaker couplings changed by up to 11% and 6%. All of those were at the Γ point. For five more centres in smaller cells of InGaZnO₄, In₂O₃ and ZnO, three of them at a mean-value point, the higher cutoff and finer grids changed none by over 4%. In narrower gaps the spin reaches further, and the errors are larger: for Se⁺ in Si, in PBEsol, 512 sites on a mesh changed the nearest Si's coupling by about 20%, and a weaker one by over a factor of two. Each PAW file was tested on a few small radicals or free ions, against all-electron X2C in PySCF in the same functional, with the coupling's operator by our own code. Each isotope below has VASP's error in a for the worst test with s-like spin, and for the worst with pure p or d spin, whose a comes from polarisation alone, where there was such a test. Those errors are percentages of the all-electron HSE06 value, and a positive one lies on the side away from zero. With p or d spin, much of r²SCAN's and PBEsol's difference from HSE06 in a is this error in the core's treatment, so b and the atoms' spins compare the functionals more fairly. The field gradients weren't tested in that way. Quadrupole couplings of B, Zn, Ga, Ge and In may be somewhat off. Searching 61 defects again, with three times the random moves, found a lower state at 7 of their 183 stable charges (4%).", "definitions": "Couplings are for H = S·A·I, with the state's whole spin S, and include the sign of the isotope's magnetic moment. The isotropic part a is the contact term. The axial part b is half of the dipolar principal value of largest size, so an axial tensor has a + 2b along its axis and a − b across it. At g = 2, 28.0 MHz splits a line by 1 mT. Vzz is the electric field gradient's principal value of largest size, and η is |Vxx − Vyy|/|Vzz|. In the methods other than HSE06, b and Vzz are from the principal values whose axes lie nearest to HSE06's. An atom's spin is the net spin, in electrons, of all the space that is nearer to it than to any other atom, so a vacancy's is shared among its neighbours. The parts by angular momentum are those within its PAW sphere, which misses much of a diffuse orbital and can take in some of a neighbour's. Places are in Å from the defect's middle. They and the axes are in the Cartesian frame of the primitive cell below. A small v is a vacancy.", "notes": ["A small a of Zr is rough, and wasn't used in finding the point group. The couplings were calculated with VASP's fine grid doubled. "], "structure_in_HSE06": {"in_words": "One F lies on a 3-fold site of O, with 1 Si at 1.66 Å, 1 Y at 2.34 Å and 1 Zr at 2.57 Å. One Y lies on an 8-fold site of Zr, with 7 O at 2.15 to 2.62 Å and 1 F at 2.34 Å. Those two atoms are 2.34 Å apart.", "atoms_as_element_x_y_z_spin": ["F 0.05 1.12 0.34 0.00", "Y -0.05 -1.12 -0.34 0.00", "Si -0.01 2.47 1.30 0.00", "O -0.01 -3.22 0.11 0.00", "O -2.22 -0.98 -0.68 0.00", "O 2.17 -0.97 -0.63 0.01", "O -0.03 -2.25 -2.30 0.00", "O -1.19 -0.97 1.69 0.05", "O -0.02 0.28 -2.23 0.00", "O -0.02 3.52 0.10 0.00", "Zr -0.02 2.38 -1.90 0.00", "O 1.22 2.37 2.32 0.00", "O 1.32 -1.13 1.90 0.57", "O -1.24 2.35 2.30 0.00", "O 2.04 2.29 -1.35 0.00", "O -2.07 2.28 -1.35 0.00", "Si -0.03 -0.96 -3.29 0.00", "O 3.17 -2.16 3.11 0.31"]}, "spin_on_all_atoms_by_element": {"HSE06": {"F": 0.0, "O": 1.03, "Si": -0.01, "Y": 0.0, "Zr": -0.02}, "DD-PBE0": {"F": 0.0, "O": 1.03, "Si": -0.01, "Y": 0.0, "Zr": -0.02}, "r²SCAN": {"F": 0.0, "O": 1.04, "Si": -0.02, "Y": 0.0, "Zr": -0.02}, "PBEsol": {"F": 0.0, "O": 1.03, "Si": -0.01, "Y": 0.0, "Zr": -0.02}}, "isotopes": {"¹⁹F": {"I": "1/2", "γ/2π_MHz/T": 40.078, "natural_abundance_percent": 100.0, "tests_on_radicals": {"with s-like spin": {"all_electron_a_in_HSE06_MHz": 999, "VASP's_error_percent": {"HSE06": -1, "r²SCAN": 7, "PBEsol": 0}}, "with pure p spin": {"all_electron_a_in_HSE06_MHz": 153, "VASP's_error_percent": {"HSE06": 32, "r²SCAN": 205, "PBEsol": 59}}, "VASP's_error_in_b_in_HSE06_percent": 1}}, "⁸⁹Y": {"I": "1/2", "γ/2π_MHz/T": -2.095, "natural_abundance_percent": 100.0, "tests_on_radicals": {"with pure d spin": "none", "with s-like spin": {"all_electron_a_in_HSE06_MHz": -782, "VASP's_error_percent": {"HSE06": 3, "r²SCAN": 4, "PBEsol": 3}}, "VASP's_error_in_b_in_HSE06_percent": 8}}, "¹⁷O": {"I": "5/2", "γ/2π_MHz/T": -5.774, "Q_barn": -0.0256, "natural_abundance_percent": 0.038, "tests_on_radicals": {"with s-like spin": {"all_electron_a_in_HSE06_MHz": -275, "VASP's_error_percent": {"HSE06": 3, "r²SCAN": 15, "PBEsol": 6}}, "with pure p spin": {"all_electron_a_in_HSE06_MHz": -58.8, "VASP's_error_percent": {"HSE06": 5, "r²SCAN": 69, "PBEsol": 19}}, "VASP's_error_in_b_in_HSE06_percent": 2}}, "²⁹Si": {"I": "1/2", "γ/2π_MHz/T": -8.465, "natural_abundance_percent": 4.6832, "tests_on_radicals": {"with s-like spin": {"all_electron_a_in_HSE06_MHz": -416, "VASP's_error_percent": {"HSE06": 1, "r²SCAN": -5, "PBEsol": 2}}, "with pure p spin": {"all_electron_a_in_HSE06_MHz": -145, "VASP's_error_percent": {"HSE06": 3, "r²SCAN": -15, "PBEsol": 8}}, "VASP's_error_in_b_in_HSE06_percent": -1}}, "⁹¹Zr": {"I": "5/2", "γ/2π_MHz/T": -3.975, "Q_barn": -0.176, "natural_abundance_percent": 11.22, "tests_on_radicals": {"with pure d spin": {"all_electron_a_in_HSE06_MHz": 241, "VASP's_error_percent": {"HSE06": 16, "r²SCAN": 58}}, "with s-like spin": {"all_electron_a_in_HSE06_MHz": -255, "VASP's_error_percent": {"HSE06": -12, "r²SCAN": -9, "PBEsol": -10}}, "VASP's_error_in_b_in_HSE06_percent": 0}}}, "about_the_shells": "No symmetry was imposed on the runs. The approximate point group has those of the crystal's operations that keep the nearby atoms within 0.07 Å (0.2 Å in a flexible network, if its bonds match), and the main spins and their couplings within 15%, in HSE06 or on a mesh if one was run. Spins and tensors are averaged over it, since the supercell and its k-point often have less symmetry than the defect. Where they split like nuclei by more than that, the group found is too low. A shell is the nuclei of one element that lie about as far from the defect's middle and whose principal values match within about 5% of the largest, by symmetry or by chance. Its values are their mean, and its place, neighbours and axis are those of one of them. Only the defect's own atoms, those with the most spin and the most strongly coupled are given, and none that lies nearly as close to the defect's image in the next cell. The values are for one frozen structure, whose spin can be gathered on fewer atoms than ESR finds. A real centre that hops or tunnels between like distortions shows their average, and one on another of the host's sites may differ.", "approximate_point_group": "C1", "shells": [{"nucleus": "¹⁹F", "count": 1, "role": "the defect's own", "place_Å": "0.05 1.12 0.34", "from_the_nearest_atom_with_the_most_spin_Å": 3.02, "neighbours": "1 Si at 1.66 Å, 1 Y at 2.34 Å and 1 Zr at 2.57 Å", "spin_on_each_atom": {"HSE06": 0.001, "DD-PBE0": 0.001, "r²SCAN": 0.001, "PBEsol": 0.002}, "spin_in_its_sphere_in_HSE06": {"p": 0.001}, "isotropic_a_MHz": {"HSE06": -2.65, "DD-PBE0": -2.56, "r²SCAN": -2.43, "PBEsol": -2.12}, "core's_part_of_a_in_HSE06_MHz": -1.66, "axial_b_MHz": {"HSE06": 4.13, "DD-PBE0": 4.22, "r²SCAN": 3.44, "PBEsol": 3.08}, "principal_values_in_HSE06_MHz": [-7.19, -6.37, 5.61], "axis_of_b_in_HSE06": "0.63 -0.62 0.47"}, {"nucleus": "⁸⁹Y", "count": 1, "role": "the defect's own", "place_Å": "-0.05 -1.12 -0.34", "from_the_nearest_atom_with_the_most_spin_Å": 2.62, "neighbours": "7 O at 2.15 to 2.62 Å and 1 F at 2.34 Å", "spin_on_each_atom": {"HSE06": 0.001, "DD-PBE0": 0.001, "r²SCAN": 0.001, "PBEsol": 0.002}, "spin_in_its_sphere_in_HSE06": {"s": -0.001, "p": 0.002, "f": 0.001}, "isotropic_a_MHz": {"HSE06": 3.93, "DD-PBE0": 3.87, "r²SCAN": 3.1, "PBEsol": 2.02}, "axial_b_MHz": {"HSE06": -1.09, "DD-PBE0": -1.08, "r²SCAN": -1.13, "PBEsol": -0.91}, "principal_values_in_HSE06_MHz": [5.19, 4.85, 1.75], "axis_of_b_in_HSE06": "0.89 0.00 0.46"}, {"nucleus": "¹⁷O", "count": 1, "role": "the one with the most spin in HSE06", "place_Å": "1.32 -1.13 1.90", "neighbours": "1 Si at 1.67 Å, 1 Zr at 2.20 Å and 1 Y at 2.62 Å", "spin_on_each_atom": {"HSE06": 0.569, "DD-PBE0": 0.578, "r²SCAN": 0.437, "PBEsol": 0.336}, "spin_in_its_sphere_in_HSE06": {"s": 0.011, "p": 0.475}, "isotropic_a_MHz": {"HSE06": -53.3, "DD-PBE0": -53.6, "r²SCAN": -64.6, "PBEsol": -23.1}, "core's_part_of_a_in_HSE06_MHz": 75.7, "axial_b_MHz": {"HSE06": -89.8, "DD-PBE0": -91.3, "r²SCAN": -68.9, "PBEsol": -50.8}, "principal_values_in_HSE06_MHz": [-233, 36.9, 36.0], "axis_of_b_in_HSE06": "0.49 -0.59 0.64", "quadrupole_coupling_eQVzz/h_MHz": {"HSE06": -9.67, "DD-PBE0": -9.89, "r²SCAN": -6.71, "PBEsol": -4.41}, "η_in_HSE06": 0.75}, {"nucleus": "¹⁷O", "count": 1, "place_Å": "3.17 -2.16 3.11", "from_the_nearest_atom_with_the_most_spin_Å": 2.44, "neighbours": "1 Si at 1.66 Å and 2 Zr at 2.23 to 2.28 Å", "spin_on_each_atom": {"HSE06": 0.309, "DD-PBE0": 0.308, "r²SCAN": 0.276, "PBEsol": 0.226}, "spin_in_its_sphere_in_HSE06": {"s": 0.007, "p": 0.267}, "isotropic_a_MHz": {"HSE06": -41.4, "DD-PBE0": -41.5, "r²SCAN": -46.2, "PBEsol": -20.0}, "core's_part_of_a_in_HSE06_MHz": 43.1, "axial_b_MHz": {"HSE06": -51.0, "DD-PBE0": -50.8, "r²SCAN": -44.7, "PBEsol": -35.2}, "principal_values_in_HSE06_MHz": [-143, 10.2, 8.95], "axis_of_b_in_HSE06": "0.88 -0.29 0.37", "quadrupole_coupling_eQVzz/h_MHz": {"HSE06": 4.04, "DD-PBE0": 4.04, "r²SCAN": 3.43, "PBEsol": 2.69}, "η_in_HSE06": 0.9}, {"nucleus": "¹⁷O", "count": 1, "place_Å": "-1.19 -0.97 1.69", "from_the_nearest_atom_with_the_most_spin_Å": 2.53, "neighbours": "1 Si at 1.60 Å, 1 Zr at 2.21 Å and 1 Y at 2.33 Å", "spin_on_each_atom": {"HSE06": 0.055, "DD-PBE0": 0.053, "r²SCAN": 0.065, "PBEsol": 0.057}, "spin_in_its_sphere_in_HSE06": {"s": 0.001, "p": 0.049}, "isotropic_a_MHz": {"HSE06": -3.75, "DD-PBE0": -3.7, "r²SCAN": -6.57, "PBEsol": -1.57}, "core's_part_of_a_in_HSE06_MHz": 8.09, "axial_b_MHz": {"HSE06": -9.81, "DD-PBE0": -9.59, "r²SCAN": -11.1, "PBEsol": -9.17}, "principal_values_in_HSE06_MHz": [-23.4, 6.18, 5.94], "axis_of_b_in_HSE06": "0.89 0.29 -0.35", "quadrupole_coupling_eQVzz/h_MHz": {"HSE06": -3.37, "DD-PBE0": -3.38, "r²SCAN": -2.93, "PBEsol": -2.74}, "η_in_HSE06": 0.69}, {"nucleus": "²⁹Si", "count": 1, "place_Å": "-0.07 -1.01 2.82", "from_the_nearest_atom_with_the_most_spin_Å": 1.67, "neighbours": "4 O at 1.60 to 1.67 Å", "spin_on_each_atom": {"HSE06": -0.009, "DD-PBE0": -0.009, "r²SCAN": -0.01, "PBEsol": -0.005}, "spin_in_its_sphere_in_HSE06": {"s": -0.003, "p": -0.007, "d": -0.002}, "isotropic_a_MHz": {"HSE06": 22.0, "DD-PBE0": 22.2, "r²SCAN": 20.2, "PBEsol": 14.5}, "axial_b_MHz": {"HSE06": -0.73, "DD-PBE0": -0.74, "r²SCAN": -0.44, "PBEsol": -0.42}, "principal_values_in_HSE06_MHz": [23.3, 22.1, 20.5], "axis_of_b_in_HSE06": "0.85 -0.06 -0.52"}, {"nucleus": "²⁹Si", "count": 1, "place_Å": "3.26 -0.93 4.22", "from_the_nearest_atom_with_the_most_spin_Å": 3.03, "neighbours": "4 O at 1.62 to 1.66 Å", "spin_on_each_atom": {"HSE06": -0.004, "DD-PBE0": -0.004, "r²SCAN": -0.005, "PBEsol": -0.003}, "spin_in_its_sphere_in_HSE06": {"s": -0.001, "p": -0.003}, "isotropic_a_MHz": {"HSE06": 12.4, "DD-PBE0": 12.3, "r²SCAN": 13.0, "PBEsol": 9.6}, "axial_b_MHz": {"HSE06": -0.54, "DD-PBE0": -0.54, "r²SCAN": -0.45, "PBEsol": -0.37}, "principal_values_in_HSE06_MHz": [13.1, 12.9, 11.3], "axis_of_b_in_HSE06": "0.21 0.46 0.87"}, {"nucleus": "⁹¹Zr", "count": 1, "place_Å": "3.40 -0.97 1.18", "from_the_nearest_atom_with_the_most_spin_Å": 2.2, "neighbours": "8 O at 2.07 to 2.31 Å", "spin_on_each_atom": {"HSE06": -0.014, "DD-PBE0": -0.014, "r²SCAN": -0.011, "PBEsol": -0.008}, "spin_in_its_sphere_in_HSE06": {"s": -0.002, "p": -0.001, "d": -0.01}, "isotropic_a_MHz": {"HSE06": 11.3, "DD-PBE0": 10.6, "r²SCAN": 7.62, "PBEsol": 5.51}, "axial_b_MHz": {"HSE06": 0.62, "DD-PBE0": 0.62, "r²SCAN": 0.51, "PBEsol": 0.33}, "principal_values_in_HSE06_MHz": [12.6, 11.1, 10.4], "axis_of_b_in_HSE06": "-0.58 -0.41 0.71", "quadrupole_coupling_eQVzz/h_MHz": {"HSE06": -16.7, "DD-PBE0": -16.8, "r²SCAN": -16.2, "PBEsol": -16.3}, "η_in_HSE06": 0.22}], "agreement_between_methods": {"about": "Each is against HSE06. The overlap is 1 − Σ|s − s′|/Σ(|s| + |s′|) over all atoms, and is 1 where their spins are the same. The counts and the mean are over the shells above that have a principal value of 5 MHz or more in HSE06, and the mean is of the changes' sizes, in the principal value whose axis lies nearest to that of HSE06's largest. DD-PBE0 has nearly HSE06's share of exact exchange in this host, so their agreement is little test.", "DD-PBE0": {"overlap_of_the_atoms'_spins": 0.99, "shells_with_the_same_sign_of_a": "8 of 8", "same_strongest_shell": true, "mean_change_in_the_largest_principal_value_percent": 2}, "r²SCAN": {"overlap_of_the_atoms'_spins": 0.84, "shells_with_the_same_sign_of_a": "8 of 8", "same_strongest_shell": true, "mean_change_in_the_largest_principal_value_percent": 14}, "PBEsol": {"overlap_of_the_atoms'_spins": 0.69, "shells_with_the_same_sign_of_a": "8 of 8", "same_strongest_shell": true, "mean_change_in_the_largest_principal_value_percent": 34}}, "host_crystal": {"space_group": "I4_1/amd", "primitive_cell_Å": ["3.3114 3.3114 2.9940", "-3.3114 -3.3114 2.9940", "3.3114 -3.3114 -2.9940"], "supercell_matrix": [[-3, -2, -2], [2, 0, -1], [0, -1, 2]], "nearest_image_Å": 13.8}, "run_times": ["a rough start in PBEsol or PBEsol+U, an HSE06 relaxation, and the couplings in HSE06 and then in the three other methods, in VASP (180 atoms): 11,963 s on 16 vCPUs (AMD EPYC)."]}